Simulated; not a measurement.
{"material": "amorphous Nb₀.₈Sr₀.₂O₁.₆N₀.₄ on GaN", "family": "amorphous insulators on GaN and silicon carbide", "design": {"channel": "GaN", "host": "Nb", "guest": "Sr", "share": 0.2, "nitrogen": 0.2}, "what": "one periodic stack of amorphous Nb₀.₈Sr₀.₂O₁.₆N₀.₄ and GaN(0001), with two interfaces", "formula": "Ga120Nb28Sr7H18N136O62", "method": "Quenched from the melt with the learned potential PET-MAD, and partly relaxed in r²SCAN with the channel's inner planes held. The barriers use this stack's line-up, HSE06 edges for the channel, and dielectric-dependent PBE0 edges for the vibrating glass. The channel is two mirrored halves, whose backs are capped with hydrogen and face each other across a gap.", "check_against_measurements": {"summary": "Barriers for holes were compared with 18 photoemission values from three groups, mostly of simple oxides on GaN. A change of insulator within one group's values was 0.63 eV off, against 1.03 eV for predicting no change, but among the metal oxides alone it was hardly better than predicting no change. Barriers for electrons failed the same check (1.6 eV off, no better than no change), and oxynitrides, the interface's own dipole and the other properties are unchecked.", "properties": {"barrier for holes": {"bar": "missed, with an error in a change of 0.63 eV, where 0.5 was allowed and predicting no change gives 1.03", "least_change_taken_as_resolved": "0.65 eV"}}, "failed": {"barrier for electrons": "an error in a change of 1.63 eV, against a bar of 0.50 and 1.60 for predicting no change"}}, "known_limit": "Against 12 measured cases on GaN and SiC, ten of this method's conduction edges were within about 0.8 eV, as often high as low. MgO's was about 3 eV too low, and that of an oxide of Al and Ti 1.5 eV too high. So a change in the barrier for electrons between insulators was no better than predicting none.", "caveats": ["By our own rule, a cell is partly crystallised if its cations' strongest Bragg peak is over half a perfect crystal's. Glassy ones have 0.15 to 0.4 of it, and some lie between.", "The hybrid's gaps of these glasses can miss those of real films by about 2 eV either way. Silica's is 9.9 eV against a measured 8.9 (Afanas'ev and Stesmans, 2000), and MgO's barriers on GaN are 2.3 eV for holes and 0.1 for electrons, against a measured 1.2 and 2.8 (Supardan and colleagues, 2019)."], "quench_ps": 13.8, "partly_crystallised": false, "strongest_bragg_peak_of_the_cations": 0.278, "barriers_ev": {"electrons": 0.895, "holes": 0.017}, "r2scan_gap_at_one_k_point_ev": 1.683, "largest_force_left_ev_angstrom": 0.096, "structure_from_learned_potential": {"lattice_angstrom": [[9.567, 5.524, 0.0], [-9.567, 5.524, 0.0], [0.0, 0.0, 48.607]], "sites_fractional": [["Ga", 0.9978, 0.4994, 0.5772], ["Ga", 0.1607, 0.8286, 0.5805], ["Ga", 0.9964, 0.9984, 0.5798], ["Ga", 0.1606, 0.333, 0.5759], ["Ga", 0.331, 0.6691, 0.5764], ["Ga", 0.3289, 0.1677, 0.5792], ["Ga", 0.4962, 0.5035, 0.576], ["Ga", 0.6662, 0.8343, 0.5781], ["Ga", 0.4935, 0.9974, 0.5781], ["Ga", 0.6644, 0.3358, 0.5687], ["Ga", 0.8316, 0.6685, 0.5798], ["Ga", 0.8339, 0.1648, 0.5759], ["N", 0.1623, 0.6658, 0.564], ["N", 0.3275, 0.0001, 0.5657], ["N", 0.1627, 0.1642, 0.5645], ["N", 0.3281, 0.5003, 0.5631], ["N", 0.5017, 0.8378, 0.5636], ["N", 0.4956, 0.3338, 0.564], ["N", 0.6663, 0.6659, 0.5641], ["N", 0.8319, 0.9982, 0.5638], ["N", 0.663, 0.1658, 0.5649], ["N", 0.8317, 0.5033, 0.5637], ["N", 0.9986, 0.8334, 0.5654], ["N", 0.9953, 0.3342, 0.5631], ["Ga", 0.1666, 0.6674, 0.5241], ["Ga", 0.3316, 0.9995, 0.5249], ["Ga", 0.1654, 0.1652, 0.5243], ["Ga", 0.3323, 0.5003, 0.5234], ["Ga", 0.5009, 0.8339, 0.5239], ["Ga", 0.4966, 0.333, 0.5229], ["Ga", 0.6676, 0.6671, 0.5241], ["Ga", 0.8336, 0.9987, 0.5239], ["Ga", 0.666, 0.1639, 0.5231], ["Ga", 0.8359, 0.5035, 0.523], ["Ga", 0.0006, 0.834, 0.525], ["Ga", 0.9999, 0.334, 0.5233], ["N", 0.0, 0.5, 0.5106], ["N", 0.1667, 0.8333, 0.5106], ["N", 0.0, 0.0, 0.5106], ["N", 0.1667, 0.3333, 0.5106], ["N", 0.3333, 0.6667, 0.5106], ["N", 0.3333, 0.1667, 0.5106], ["N", 0.5, 0.5, 0.5106], ["N", 0.6667, 0.8333, 0.5106], ["N", 0.5, 0.0, 0.5106], ["N", 0.6667, 0.3333, 0.5106], ["N", 0.8333, 0.6667, 0.5106], ["N", 0.8333, 0.1667, 0.5106], ["Ga", 0.0, 0.5, 0.4704], ["Ga", 0.1667, 0.8333, 0.4704], ["Ga", 0.0, 0.0, 0.4704], ["Ga", 0.1667, 0.3333, 0.4704], ["Ga", 0.3333, 0.6667, 0.4704], ["Ga", 0.3333, 0.1667, 0.4704], ["Ga", 0.5, 0.5, 0.4704], ["Ga", 0.6667, 0.8333, 0.4704], ["Ga", 0.5, 0.0, 0.4704], ["Ga", 0.6667, 0.3333, 0.4704], ["Ga", 0.8333, 0.6667, 0.4704], ["Ga", 0.8333, 0.1667, 0.4704], ["N", 0.1667, 0.6667, 0.4572], ["N", 0.3333, 1.0, 0.4572], ["N", 0.1667, 0.1667, 0.4572], ["N", 0.3333, 0.5, 0.4572], ["N", 0.5, 0.8333, 0.4572], ["N", 0.5, 0.3333, 0.4572], ["N", 0.6667, 0.6667, 0.4572], ["N", 0.8333, 1.0, 0.4572], ["N", 0.6667, 0.1667, 0.4572], ["N", 0.8333, 0.5, 0.4572], ["N", 0.0, 0.8333, 0.4572], ["N", 1.0, 0.3333, 0.4572], ["Ga", 0.1667, 0.6667, 0.4169], ["Ga", 0.3333, 1.0, 0.4169], ["Ga", 0.1667, 0.1667, 0.4169], ["Ga", 0.3333, 0.5, 0.4169], ["Ga", 0.5, 0.8333, 0.4169], ["Ga", 0.5, 0.3333, 0.4169], ["Ga", 0.6667, 0.6667, 0.4169], ["Ga", 0.8333, 1.0, 0.4169], ["Ga", 0.6667, 0.1667, 0.4169], ["Ga", 0.8333, 0.5, 0.4169], ["Ga", 0.0, 0.8333, 0.4169], ["Ga", 1.0, 0.3333, 0.4169], ["N", 0.0, 0.5, 0.4038], ["N", 0.1667, 0.8333, 0.4038], ["N", 0.0, 0.0, 0.4038], ["N", 0.1667, 0.3333, 0.4038], ["N", 0.3333, 0.6667, 0.4038], ["N", 0.3333, 0.1667, 0.4038], ["N", 0.5, 0.5, 0.4038], ["N", 0.6667, 0.8333, 0.4038], ["N", 0.5, 0.0, 0.4038], ["N", 0.6667, 0.3333, 0.4038], ["N", 0.8333, 0.6667, 0.4038], ["N", 0.8333, 0.1667, 0.4038], ["Ga", 0.0, 0.5, 0.3635], ["Ga", 0.1667, 0.8333, 0.3635], ["Ga", 0.0, 0.0, 0.3635], ["Ga", 0.1667, 0.3333, 0.3635], ["Ga", 0.3333, 0.6667, 0.3635], ["Ga", 0.3333, 0.1667, 0.3635], ["Ga", 0.5, 0.5, 0.3635], ["Ga", 0.6667, 0.8333, 0.3635], ["Ga", 0.5, 0.0, 0.3635], ["Ga", 0.6667, 0.3333, 0.3635], ["Ga", 0.8333, 0.6667, 0.3635], ["Ga", 0.8333, 0.1667, 0.3635], ["N", 0.1667, 0.6667, 0.3503], ["N", 0.3333, 1.0, 0.3503], ["N", 0.1667, 0.1667, 0.3503], ["N", 0.3333, 0.5, 0.3503], ["N", 0.5, 0.8333, 0.3503], ["N", 0.5, 0.3333, 0.3503], ["N", 0.6667, 0.6667, 0.3503], ["N", 0.8333, 1.0, 0.3503], ["N", 0.6667, 0.1667, 0.3503], ["N", 0.8333, 0.5, 0.3503], ["N", 0.0, 0.8333, 0.3503], ["N", 1.0, 0.3333, 0.3503], ["H", 0.3333, 1.0, 0.3294], ["H", 0.1667, 0.1667, 0.3294], ["H", 0.3333, 0.5, 0.3294], ["H", 0.5, 0.8333, 0.3294], ["H", 0.6667, 0.6667, 0.3294], ["H", 0.6667, 0.1667, 0.3294], ["H", 0.8333, 0.5, 0.3294], ["H", 0.0, 0.8333, 0.3294], ["H", 1.0, 0.3333, 0.3294], ["Ga", 0.9971, 0.5001, 0.9993], ["Ga", 0.167, 0.834, 0.0016], ["Ga", 0.0011, 0.9997, 0.0006], ["Ga", 0.1674, 0.3334, 0.0008], ["Ga", 0.3357, 0.6715, 0.9997], ["Ga", 0.3351, 0.1659, 0.001], ["Ga", 0.5001, 0.5036, 0.9994], ["Ga", 0.6705, 0.8342, 0.0012], ["Ga", 0.5024, 0.0029, 0.9991], ["Ga", 0.6675, 0.331, 0.0004], ["Ga", 0.8301, 0.6627, 0.0006], ["Ga", 0.8339, 0.164, 0.0012], ["N", 0.1656, 0.6647, 0.0128], ["N", 0.3356, 0.0008, 0.0137], ["N", 0.1683, 0.1675, 0.0138], ["N", 0.3328, 0.5027, 0.0124], ["N", 0.503, 0.836, 0.0127], ["N", 0.5012, 0.3362, 0.0121], ["N", 0.6659, 0.6656, 0.014], ["N", 0.8361, 0.9996, 0.0145], ["N", 0.667, 0.1656, 0.014], ["N", 0.8323, 0.4983, 0.0138], ["N", 0.998, 0.8308, 0.0128], ["N", 0.0008, 0.3347, 0.0123], ["Ga", 0.1664, 0.6658, 0.0533], ["Ga", 0.3343, 0.0004, 0.0537], ["Ga", 0.1668, 0.1666, 0.0537], ["Ga", 0.3337, 0.5007, 0.0532], ["Ga", 0.5006, 0.8341, 0.0532], ["Ga", 0.5006, 0.3342, 0.0531], ["Ga", 0.6666, 0.6664, 0.0537], ["Ga", 0.8338, 0.9999, 0.054], ["Ga", 0.6663, 0.1662, 0.0536], ["Ga", 0.8333, 0.4997, 0.0536], ["Ga", 0.9994, 0.8329, 0.0534], ["Ga", 0.0001, 0.3338, 0.0532], ["N", 0.0, 0.5, 0.0666], ["N", 0.1667, 0.8333, 0.0666], ["N", 0.0, 0.0, 0.0666], ["N", 0.1667, 0.3333, 0.0666], ["N", 0.3333, 0.6667, 0.0666], ["N", 0.3333, 0.1667, 0.0666], ["N", 0.5, 0.5, 0.0666], ["N", 0.6667, 0.8333, 0.0666], ["N", 0.5, 0.0, 0.0666], ["N", 0.6667, 0.3333, 0.0666], ["N", 0.8333, 0.6667, 0.0666], ["N", 0.8333, 0.1667, 0.0666], ["Ga", 0.0, 0.5, 0.1069], ["Ga", 0.1667, 0.8333, 0.1069], ["Ga", 0.0, 0.0, 0.1069], ["Ga", 0.1667, 0.3333, 0.1069], ["Ga", 0.3333, 0.6667, 0.1069], ["Ga", 0.3333, 0.1667, 0.1069], ["Ga", 0.5, 0.5, 0.1069], ["Ga", 0.6667, 0.8333, 0.1069], ["Ga", 0.5, 0.0, 0.1069], ["Ga", 0.6667, 0.3333, 0.1069], ["Ga", 0.8333, 0.6667, 0.1069], ["Ga", 0.8333, 0.1667, 0.1069], ["N", 0.1667, 0.6667, 0.12], ["N", 0.3333, 1.0, 0.12], ["N", 0.1667, 0.1667, 0.12], ["N", 0.3333, 0.5, 0.12], ["N", 0.5, 0.8333, 0.12], ["N", 0.5, 0.3333, 0.12], ["N", 0.6667, 0.6667, 0.12], ["N", 0.8333, 1.0, 0.12], ["N", 0.6667, 0.1667, 0.12], ["N", 0.8333, 0.5, 0.12], ["N", 0.0, 0.8333, 0.12], ["N", 1.0, 0.3333, 0.12], ["Ga", 0.1667, 0.6667, 0.1603], ["Ga", 0.3333, 1.0, 0.1603], ["Ga", 0.1667, 0.1667, 0.1603], ["Ga", 0.3333, 0.5, 0.1603], ["Ga", 0.5, 0.8333, 0.1603], ["Ga", 0.5, 0.3333, 0.1603], ["Ga", 0.6667, 0.6667, 0.1603], ["Ga", 0.8333, 1.0, 0.1603], ["Ga", 0.6667, 0.1667, 0.1603], ["Ga", 0.8333, 0.5, 0.1603], ["Ga", 0.0, 0.8333, 0.1603], ["Ga", 1.0, 0.3333, 0.1603], ["N", 0.0, 0.5, 0.1735], ["N", 0.1667, 0.8333, 0.1735], ["N", 0.0, 0.0, 0.1735], ["N", 0.1667, 0.3333, 0.1735], ["N", 0.3333, 0.6667, 0.1735], ["N", 0.3333, 0.1667, 0.1735], ["N", 0.5, 0.5, 0.1735], ["N", 0.6667, 0.8333, 0.1735], ["N", 0.5, 0.0, 0.1735], ["N", 0.6667, 0.3333, 0.1735], ["N", 0.8333, 0.6667, 0.1735], ["N", 0.8333, 0.1667, 0.1735], ["Ga", 0.0, 0.5, 0.2137], ["Ga", 0.1667, 0.8333, 0.2137], ["Ga", 0.0, 0.0, 0.2137], ["Ga", 0.1667, 0.3333, 0.2137], ["Ga", 0.3333, 0.6667, 0.2137], ["Ga", 0.3333, 0.1667, 0.2137], ["Ga", 0.5, 0.5, 0.2137], ["Ga", 0.6667, 0.8333, 0.2137], ["Ga", 0.5, 0.0, 0.2137], ["Ga", 0.6667, 0.3333, 0.2137], ["Ga", 0.8333, 0.6667, 0.2137], ["Ga", 0.8333, 0.1667, 0.2137], ["N", 0.1667, 0.6667, 0.2269], ["N", 0.3333, 1.0, 0.2269], ["N", 0.1667, 0.1667, 0.2269], ["N", 0.3333, 0.5, 0.2269], ["N", 0.5, 0.8333, 0.2269], ["N", 0.5, 0.3333, 0.2269], ["N", 0.6667, 0.6667, 0.2269], ["N", 0.8333, 1.0, 0.2269], ["N", 0.6667, 0.1667, 0.2269], ["N", 0.8333, 0.5, 0.2269], ["N", 0.0, 0.8333, 0.2269], ["N", 1.0, 0.3333, 0.2269], ["H", 0.3333, 1.0, 0.2479], ["H", 0.1667, 0.1667, 0.2479], ["H", 0.3333, 0.5, 0.2479], ["H", 0.5, 0.8333, 0.2479], ["H", 0.6667, 0.6667, 0.2479], ["H", 0.6667, 0.1667, 0.2479], ["H", 0.8333, 0.5, 0.2479], ["H", 0.0, 0.8333, 0.2479], ["H", 1.0, 0.3333, 0.2479], ["O", 0.6212, 0.1513, 0.8662], ["Sr", 0.9286, 0.3896, 0.7018], ["N", 0.9654, 0.989, 0.619], ["Nb", 0.7524, 0.0406, 0.6926], ["O", 0.8484, 0.9813, 0.6655], ["Nb", 0.4897, 0.6749, 0.6349], ["O", 0.4399, 0.9138, 0.9051], ["O", 0.6402, 0.8866, 0.7158], ["N", 0.4527, 0.5982, 0.7132], ["O", 0.8159, 0.8139, 0.9192], ["O", 0.8511, 0.16, 0.7208], ["O", 0.4641, 0.5025, 0.6135], ["Sr", 0.4084, 0.1349, 0.8832], ["O", 0.7806, 0.3075, 0.9174], ["O", 0.9359, 0.5675, 0.7318], ["O", 0.1909, 0.8443, 0.9639], ["Nb", 0.1066, 0.7409, 0.8975], ["Nb", 0.2779, 0.6018, 0.6862], ["O", 0.1926, 0.6054, 0.8228], ["O", 0.1595, 0.8148, 0.7933], ["O", 0.343, 0.7049, 0.9614], ["O", 0.1305, 0.112, 0.8585], ["N", 0.009, 0.0163, 0.9615], ["O", 0.65, 0.6884, 0.6634], ["O", 0.8834, 0.8026, 0.7385], ["O", 0.1547, 0.2164, 0.6609], ["O", 0.9643, 0.4978, 0.9614], ["O", 0.5222, 0.8998, 0.7652], ["Nb", 0.8175, 0.4668, 0.9378], ["O", 0.2807, 0.0069, 0.8388], ["O", 0.122, 0.8275, 0.7183], ["N", 0.9616, 0.7823, 0.6723], ["O", 0.9014, 0.2294, 0.665], ["O", 0.6577, 0.4934, 0.9206], ["O", 0.38, 0.6801, 0.8714], ["Nb", 0.5069, 0.7808, 0.7975], ["N", 0.2425, 0.2944, 0.7446], ["O", 0.0101, 0.1078, 0.78], ["O", 0.3484, 0.2165, 0.6165], ["Sr", 0.119, 0.9864, 0.7564], ["N", 0.1623, 0.7959, 0.6193], ["Nb", 0.3317, 0.8512, 0.9427], ["Sr", 0.7057, 0.2417, 0.6406], ["O", 0.9294, 0.6178, 0.9108], ["N", 0.8542, 0.6772, 0.6192], ["O", 0.4188, 0.3337, 0.6935], ["O", 0.2069, 0.6742, 0.9155], ["Sr", 0.1322, 0.622, 0.7624], ["O", 0.7467, 0.1358, 0.8145], ["Nb", 0.892, 0.6884, 0.714], ["Sr", 0.2999, 0.5163, 0.9257], ["Nb", 0.1448, 0.9267, 0.6866], ["O", 0.7, 0.5559, 0.7068], ["O", 0.9986, 0.1288, 0.9155], ["Sr", 0.781, 0.0678, 0.7683], ["O", 0.2044, 0.9189, 0.9117], ["O", 0.3072, 0.9516, 0.6677], ["O", 0.201, 0.4124, 0.8765], ["Nb", 0.1775, 0.1722, 0.9444], ["O", 0.7036, 0.0041, 0.9162], ["N", 0.2184, 0.344, 0.8194], ["N", 0.2974, 0.7161, 0.719], ["O", 0.503, 0.5398, 0.9616], ["Nb", 0.2323, 0.2755, 0.707], ["N", 0.3623, 0.7053, 0.614], ["O", 0.3987, 0.641, 0.7689], ["N", 0.3716, 0.5053, 0.6609], ["O", 0.6345, 0.094, 0.6796], ["O", 0.1821, 0.3271, 0.9617], ["Nb", 0.089, 0.2175, 0.8811], ["O", 0.6785, 0.3112, 0.9626], ["Nb", 0.2765, 0.1962, 0.8271], ["O", 0.4797, 0.0059, 0.6166], ["O", 0.2571, 0.2449, 0.9091], ["Nb", 0.1476, 0.2904, 0.7786], ["Nb", 0.8455, 0.9716, 0.9387], ["O", 0.1607, 0.4142, 0.7001], ["Nb", 0.241, 0.8322, 0.8263], ["N", 0.498, 0.0068, 0.9592], ["Nb", 0.6839, 0.1339, 0.9405], ["Nb", 0.9696, 0.621, 0.6412], ["Nb", 0.6608, 0.6418, 0.938], ["Nb", 0.4655, 0.7562, 0.7351], ["O", 0.7936, 0.6205, 0.9631], ["O", 0.8437, 0.4794, 0.6638], ["O", 0.4301, 0.7699, 0.6638], ["Nb", 0.5358, 0.5358, 0.6894], ["O", 0.6581, 0.9074, 0.8606], ["O", 0.5412, 0.6959, 0.9145], ["N", 0.8131, 0.1299, 0.9628], ["O", 0.1408, 0.6245, 0.6667], ["O", 0.3189, 0.1637, 0.9627], ["O", 0.1205, 0.7406, 0.8592], ["Nb", 0.3346, 0.8517, 0.6365], ["Nb", 0.7365, 0.1036, 0.8503], ["O", 0.9616, 0.4912, 0.6145], ["O", 0.4355, 0.2937, 0.8453], ["Nb", 0.2791, 0.5206, 0.839], ["O", 0.4545, 0.6213, 0.8238], ["N", 0.144, 0.0767, 0.7052], ["Nb", 0.2938, 0.3355, 0.6345], ["N", 0.1395, 0.3144, 0.6147], ["O", 0.7064, 0.8287, 0.9639], ["O", 0.282, 0.1625, 0.7908], ["O", 0.9238, 0.1993, 0.866], ["O", 0.0523, 0.3795, 0.7703], ["Nb", 0.829, 0.8212, 0.6389], ["O", 0.426, 0.8673, 0.8214], ["Nb", 0.5276, 0.8208, 0.8892], ["O", 0.6878, 0.8501, 0.7977], ["O", 0.8401, 0.1649, 0.6136], ["N", 0.6704, 0.8025, 0.6163], ["Nb", 0.9756, 0.1586, 0.6386]]}, "structure_after_r2scan": {"lattice_angstrom": [[9.567, 5.524, 0.0], [-9.567, 5.524, 0.0], [0.0, 0.0, 48.607]], "sites_fractional": [["Ga", 0.0024, 0.4995, 0.5772], ["Ga", 0.1653, 0.828, 0.5808], ["Ga", 0.9997, 0.9979, 0.5797], ["Ga", 0.1644, 0.3321, 0.5763], ["Ga", 0.3347, 0.6678, 0.5766], ["Ga", 0.3327, 0.1668, 0.5787], ["Ga", 0.4997, 0.5024, 0.5757], ["Ga", 0.6698, 0.833, 0.5778], ["Ga", 0.4973, 0.9967, 0.5779], ["Ga", 0.6677, 0.3356, 0.5692], ["Ga", 0.8367, 0.668, 0.5806], ["Ga", 0.8383, 0.1649, 0.5765], ["N", 0.1668, 0.6658, 0.5639], ["N", 0.3315, 0.9994, 0.5655], ["N", 0.1661, 0.1637, 0.5644], ["N", 0.3313, 0.4991, 0.5631], ["N", 0.505, 0.8369, 0.5636], ["N", 0.499, 0.3332, 0.5636], ["N", 0.6707, 0.665, 0.5641], ["N", 0.835, 0.9983, 0.5637], ["N", 0.6671, 0.1657, 0.5651], ["N", 0.8354, 0.5028, 0.564], ["N", 0.0024, 0.8327, 0.5655], ["N", 0.9992, 0.3337, 0.5632], ["Ga", 0.1672, 0.6676, 0.5242], ["Ga", 0.3318, 0.9992, 0.525], ["Ga", 0.1657, 0.1653, 0.5245], ["Ga", 0.3323, 0.5002, 0.5236], ["Ga", 0.5012, 0.8337, 0.524], ["Ga", 0.4972, 0.3331, 0.523], ["Ga", 0.6683, 0.6671, 0.5243], ["Ga", 0.8339, 0.9988, 0.5241], ["Ga", 0.6665, 0.1638, 0.5234], ["Ga", 0.8363, 0.5038, 0.5234], ["Ga", 0.001, 0.8338, 0.5253], ["Ga", 0.0004, 0.3339, 0.5236], ["N", 0.0, 0.5, 0.5106], ["N", 0.1667, 0.8333, 0.5106], ["N", 0.0, 0.0, 0.5106], ["N", 0.1667, 0.3333, 0.5106], ["N", 0.3333, 0.6667, 0.5106], ["N", 0.3333, 0.1667, 0.5106], ["N", 0.5, 0.5, 0.5106], ["N", 0.6667, 0.8333, 0.5106], ["N", 0.5, 0.0, 0.5106], ["N", 0.6667, 0.3333, 0.5106], ["N", 0.8333, 0.6667, 0.5106], ["N", 0.8333, 0.1667, 0.5106], ["Ga", 0.0, 0.5, 0.4704], ["Ga", 0.1667, 0.8333, 0.4704], ["Ga", 0.0, 0.0, 0.4704], ["Ga", 0.1667, 0.3333, 0.4704], ["Ga", 0.3333, 0.6667, 0.4704], ["Ga", 0.3333, 0.1667, 0.4704], ["Ga", 0.5, 0.5, 0.4704], ["Ga", 0.6667, 0.8333, 0.4704], ["Ga", 0.5, 0.0, 0.4704], ["Ga", 0.6667, 0.3333, 0.4704], ["Ga", 0.8333, 0.6667, 0.4704], ["Ga", 0.8333, 0.1667, 0.4704], ["N", 0.1667, 0.6667, 0.4572], ["N", 0.3333, 1.0, 0.4572], ["N", 0.1667, 0.1667, 0.4572], ["N", 0.3333, 0.5, 0.4572], ["N", 0.5, 0.8333, 0.4572], ["N", 0.5, 0.3333, 0.4572], ["N", 0.6667, 0.6667, 0.4572], ["N", 0.8333, 1.0, 0.4572], ["N", 0.6667, 0.1667, 0.4572], ["N", 0.8333, 0.5, 0.4572], ["N", 0.0, 0.8333, 0.4572], ["N", 1.0, 0.3333, 0.4572], ["Ga", 0.1667, 0.6667, 0.4169], ["Ga", 0.3333, 1.0, 0.4169], ["Ga", 0.1667, 0.1667, 0.4169], ["Ga", 0.3333, 0.5, 0.4169], ["Ga", 0.5, 0.8333, 0.4169], ["Ga", 0.5, 0.3333, 0.4169], ["Ga", 0.6667, 0.6667, 0.4169], ["Ga", 0.8333, 1.0, 0.4169], ["Ga", 0.6667, 0.1667, 0.4169], ["Ga", 0.8333, 0.5, 0.4169], ["Ga", 0.0, 0.8333, 0.4169], ["Ga", 1.0, 0.3333, 0.4169], ["N", 0.0, 0.5, 0.4038], ["N", 0.1667, 0.8333, 0.4038], ["N", 0.0, 0.0, 0.4038], ["N", 0.1667, 0.3333, 0.4038], ["N", 0.3333, 0.6667, 0.4038], ["N", 0.3333, 0.1667, 0.4038], ["N", 0.5, 0.5, 0.4038], ["N", 0.6667, 0.8333, 0.4038], ["N", 0.5, 0.0, 0.4038], ["N", 0.6667, 0.3333, 0.4038], ["N", 0.8333, 0.6667, 0.4038], ["N", 0.8333, 0.1667, 0.4038], ["Ga", 0.0, 0.5, 0.3635], ["Ga", 0.1667, 0.8333, 0.3635], ["Ga", 0.0, 0.0, 0.3635], ["Ga", 0.1667, 0.3333, 0.3635], ["Ga", 0.3333, 0.6667, 0.3635], ["Ga", 0.3333, 0.1667, 0.3635], ["Ga", 0.5, 0.5, 0.3635], ["Ga", 0.6667, 0.8333, 0.3635], ["Ga", 0.5, 0.0, 0.3635], ["Ga", 0.6667, 0.3333, 0.3635], ["Ga", 0.8333, 0.6667, 0.3635], ["Ga", 0.8333, 0.1667, 0.3635], ["N", 0.1667, 0.6667, 0.3503], ["N", 0.3333, 1.0, 0.3503], ["N", 0.1667, 0.1667, 0.3503], ["N", 0.3333, 0.5, 0.3503], ["N", 0.5, 0.8333, 0.3503], ["N", 0.5, 0.3333, 0.3503], ["N", 0.6667, 0.6667, 0.3503], ["N", 0.8333, 1.0, 0.3503], ["N", 0.6667, 0.1667, 0.3503], ["N", 0.8333, 0.5, 0.3503], ["N", 0.0, 0.8333, 0.3503], ["N", 1.0, 0.3333, 0.3503], ["H", 0.3333, 1.0, 0.3294], ["H", 0.1667, 0.1667, 0.3294], ["H", 0.3333, 0.5, 0.3294], ["H", 0.5, 0.8333, 0.3294], ["H", 0.6667, 0.6667, 0.3294], ["H", 0.6667, 0.1667, 0.3294], ["H", 0.8333, 0.5, 0.3294], ["H", 0.0, 0.8333, 0.3294], ["H", 1.0, 0.3333, 0.3294], ["Ga", 0.996, 0.5006, 0.999], ["Ga", 0.1663, 0.8345, 0.0013], ["Ga", 0.0, 0.0004, 0.0001], ["Ga", 0.1663, 0.3341, 0.0005], ["Ga", 0.3347, 0.6716, 0.9996], ["Ga", 0.3333, 0.1662, 0.0005], ["Ga", 0.4989, 0.504, 0.9991], ["Ga", 0.6696, 0.834, 0.0009], ["Ga", 0.5009, 0.0028, 0.9991], ["Ga", 0.6661, 0.3309, 0.9999], ["Ga", 0.829, 0.6625, 0.0002], ["Ga", 0.8324, 0.1638, 0.0009], ["N", 0.1647, 0.6651, 0.0128], ["N", 0.3343, 0.0015, 0.0137], ["N", 0.1673, 0.1683, 0.0137], ["N", 0.3319, 0.503, 0.0124], ["N", 0.5024, 0.836, 0.0127], ["N", 0.5, 0.3362, 0.0119], ["N", 0.6652, 0.6656, 0.0138], ["N", 0.8349, 0.9996, 0.0143], ["N", 0.666, 0.1658, 0.0138], ["N", 0.831, 0.4982, 0.0136], ["N", 0.9971, 0.831, 0.0126], ["N", 0.9996, 0.335, 0.0122], ["Ga", 0.1662, 0.6659, 0.0531], ["Ga", 0.3342, 0.0006, 0.0535], ["Ga", 0.1667, 0.1668, 0.0535], ["Ga", 0.3334, 0.5007, 0.053], ["Ga", 0.5006, 0.8342, 0.0531], ["Ga", 0.5004, 0.3341, 0.0528], ["Ga", 0.6665, 0.6664, 0.0535], ["Ga", 0.8336, 0.9999, 0.0538], ["Ga", 0.6662, 0.1663, 0.0535], ["Ga", 0.8331, 0.4997, 0.0534], ["Ga", 0.9992, 0.8329, 0.0532], ["Ga", 0.9999, 0.3338, 0.053], ["N", 0.0, 0.5, 0.0666], ["N", 0.1667, 0.8333, 0.0666], ["N", 0.0, 0.0, 0.0666], ["N", 0.1667, 0.3333, 0.0666], ["N", 0.3333, 0.6667, 0.0666], ["N", 0.3333, 0.1667, 0.0666], ["N", 0.5, 0.5, 0.0666], ["N", 0.6667, 0.8333, 0.0666], ["N", 0.5, 0.0, 0.0666], ["N", 0.6667, 0.3333, 0.0666], ["N", 0.8333, 0.6667, 0.0666], ["N", 0.8333, 0.1667, 0.0666], ["Ga", 0.0, 0.5, 0.1069], ["Ga", 0.1667, 0.8333, 0.1069], ["Ga", 0.0, 0.0, 0.1069], ["Ga", 0.1667, 0.3333, 0.1069], ["Ga", 0.3333, 0.6667, 0.1069], ["Ga", 0.3333, 0.1667, 0.1069], ["Ga", 0.5, 0.5, 0.1069], ["Ga", 0.6667, 0.8333, 0.1069], ["Ga", 0.5, 0.0, 0.1069], ["Ga", 0.6667, 0.3333, 0.1069], ["Ga", 0.8333, 0.6667, 0.1069], ["Ga", 0.8333, 0.1667, 0.1069], ["N", 0.1667, 0.6667, 0.12], ["N", 0.3333, 1.0, 0.12], ["N", 0.1667, 0.1667, 0.12], ["N", 0.3333, 0.5, 0.12], ["N", 0.5, 0.8333, 0.12], ["N", 0.5, 0.3333, 0.12], ["N", 0.6667, 0.6667, 0.12], ["N", 0.8333, 1.0, 0.12], ["N", 0.6667, 0.1667, 0.12], ["N", 0.8333, 0.5, 0.12], ["N", 0.0, 0.8333, 0.12], ["N", 1.0, 0.3333, 0.12], ["Ga", 0.1667, 0.6667, 0.1603], ["Ga", 0.3333, 1.0, 0.1603], ["Ga", 0.1667, 0.1667, 0.1603], ["Ga", 0.3333, 0.5, 0.1603], ["Ga", 0.5, 0.8333, 0.1603], ["Ga", 0.5, 0.3333, 0.1603], ["Ga", 0.6667, 0.6667, 0.1603], ["Ga", 0.8333, 1.0, 0.1603], ["Ga", 0.6667, 0.1667, 0.1603], ["Ga", 0.8333, 0.5, 0.1603], ["Ga", 0.0, 0.8333, 0.1603], ["Ga", 1.0, 0.3333, 0.1603], ["N", 0.0, 0.5, 0.1735], ["N", 0.1667, 0.8333, 0.1735], ["N", 0.0, 0.0, 0.1735], ["N", 0.1667, 0.3333, 0.1735], ["N", 0.3333, 0.6667, 0.1735], ["N", 0.3333, 0.1667, 0.1735], ["N", 0.5, 0.5, 0.1735], ["N", 0.6667, 0.8333, 0.1735], ["N", 0.5, 0.0, 0.1735], ["N", 0.6667, 0.3333, 0.1735], ["N", 0.8333, 0.6667, 0.1735], ["N", 0.8333, 0.1667, 0.1735], ["Ga", 0.0, 0.5, 0.2137], ["Ga", 0.1667, 0.8333, 0.2137], ["Ga", 0.0, 0.0, 0.2137], ["Ga", 0.1667, 0.3333, 0.2137], ["Ga", 0.3333, 0.6667, 0.2137], ["Ga", 0.3333, 0.1667, 0.2137], ["Ga", 0.5, 0.5, 0.2137], ["Ga", 0.6667, 0.8333, 0.2137], ["Ga", 0.5, 0.0, 0.2137], ["Ga", 0.6667, 0.3333, 0.2137], ["Ga", 0.8333, 0.6667, 0.2137], ["Ga", 0.8333, 0.1667, 0.2137], ["N", 0.1667, 0.6667, 0.2269], ["N", 0.3333, 1.0, 0.2269], ["N", 0.1667, 0.1667, 0.2269], ["N", 0.3333, 0.5, 0.2269], ["N", 0.5, 0.8333, 0.2269], ["N", 0.5, 0.3333, 0.2269], ["N", 0.6667, 0.6667, 0.2269], ["N", 0.8333, 1.0, 0.2269], ["N", 0.6667, 0.1667, 0.2269], ["N", 0.8333, 0.5, 0.2269], ["N", 0.0, 0.8333, 0.2269], ["N", 1.0, 0.3333, 0.2269], ["H", 0.3333, 1.0, 0.2479], ["H", 0.1667, 0.1667, 0.2479], ["H", 0.3333, 0.5, 0.2479], ["H", 0.5, 0.8333, 0.2479], ["H", 0.6667, 0.6667, 0.2479], ["H", 0.6667, 0.1667, 0.2479], ["H", 0.8333, 0.5, 0.2479], ["H", 0.0, 0.8333, 0.2479], ["H", 1.0, 0.3333, 0.2479], ["O", 0.6174, 0.1581, 0.8664], ["Sr", 0.9448, 0.3809, 0.7036], ["N", 0.9724, 0.9874, 0.6188], ["Nb", 0.7622, 0.0271, 0.6937], ["O", 0.8619, 0.9723, 0.6663], ["Nb", 0.4986, 0.6702, 0.6352], ["O", 0.4373, 0.9164, 0.9056], ["O", 0.6513, 0.8794, 0.7185], ["N", 0.4728, 0.592, 0.714], ["O", 0.8141, 0.8132, 0.9191], ["O", 0.8606, 0.1509, 0.7213], ["O", 0.472, 0.499, 0.6131], ["Sr", 0.4061, 0.1423, 0.8836], ["O", 0.7828, 0.3101, 0.9176], ["O", 0.9408, 0.554, 0.733], ["O", 0.1889, 0.8462, 0.9637], ["Nb", 0.1051, 0.7444, 0.8972], ["Nb", 0.2901, 0.593, 0.6861], ["O", 0.1974, 0.613, 0.8213], ["O", 0.1654, 0.8261, 0.7935], ["O", 0.3398, 0.7042, 0.9615], ["O", 0.1237, 0.1143, 0.8574], ["N", 0.0055, 0.0186, 0.9614], ["O", 0.6606, 0.6849, 0.6633], ["O", 0.8887, 0.7943, 0.7389], ["O", 0.1649, 0.2118, 0.6609], ["O", 0.9637, 0.4994, 0.9613], ["O", 0.52, 0.8917, 0.7658], ["Nb", 0.8176, 0.4701, 0.9375], ["O", 0.2824, 0.0136, 0.8395], ["O", 0.133, 0.8176, 0.7228], ["N", 0.9815, 0.7679, 0.6743], ["O", 0.9072, 0.2167, 0.6661], ["O", 0.655, 0.4936, 0.9206], ["O", 0.3747, 0.6826, 0.8717], ["Nb", 0.5101, 0.7813, 0.7984], ["N", 0.2501, 0.2826, 0.7435], ["O", 0.0133, 0.1151, 0.7791], ["O", 0.3585, 0.2137, 0.6158], ["Sr", 0.1244, 0.9894, 0.7564], ["N", 0.1754, 0.7992, 0.6193], ["Nb", 0.3301, 0.8512, 0.943], ["Sr", 0.7098, 0.227, 0.6428], ["O", 0.9275, 0.6161, 0.9107], ["N", 0.8633, 0.6748, 0.62], ["O", 0.4323, 0.3247, 0.6922], ["O", 0.2063, 0.6786, 0.9155], ["Sr", 0.1415, 0.6336, 0.7624], ["O", 0.738, 0.1399, 0.8142], ["Nb", 0.9029, 0.6795, 0.7153], ["Sr", 0.2945, 0.5156, 0.9246], ["Nb", 0.1628, 0.909, 0.6893], ["O", 0.7157, 0.5476, 0.7044], ["O", 0.9933, 0.1233, 0.9147], ["Sr", 0.7791, 0.0662, 0.7685], ["O", 0.1996, 0.9221, 0.9111], ["O", 0.3225, 0.9355, 0.6696], ["O", 0.1931, 0.413, 0.8757], ["Nb", 0.1727, 0.1738, 0.944], ["O", 0.7, 0.0036, 0.9164], ["N", 0.2173, 0.3489, 0.8181], ["N", 0.3099, 0.7071, 0.7189], ["O", 0.5005, 0.5403, 0.9616], ["Nb", 0.2464, 0.2647, 0.7058], ["N", 0.3691, 0.6978, 0.6142], ["O", 0.4071, 0.6332, 0.7704], ["N", 0.384, 0.4992, 0.6608], ["O", 0.6403, 0.0741, 0.6805], ["O", 0.1782, 0.3289, 0.9615], ["Nb", 0.0818, 0.2181, 0.8802], ["O", 0.6752, 0.3105, 0.9623], ["Nb", 0.2756, 0.2012, 0.8269], ["O", 0.4888, 0.001, 0.6164], ["O", 0.251, 0.2503, 0.9088], ["Nb", 0.1557, 0.2946, 0.7764], ["Nb", 0.8415, 0.9716, 0.938], ["O", 0.1752, 0.4055, 0.6993], ["Nb", 0.2457, 0.8402, 0.8264], ["N", 0.497, 0.0072, 0.9593], ["Nb", 0.6832, 0.1365, 0.9405], ["Nb", 0.979, 0.615, 0.6426], ["Nb", 0.6572, 0.6422, 0.9378], ["Nb", 0.4734, 0.742, 0.7362], ["O", 0.7927, 0.6215, 0.9628], ["O", 0.8556, 0.467, 0.6637], ["O", 0.4431, 0.7624, 0.6639], ["Nb", 0.5492, 0.5281, 0.689], ["O", 0.6492, 0.9106, 0.8605], ["O", 0.5388, 0.6939, 0.9141], ["N", 0.8128, 0.1326, 0.9625], ["O", 0.1536, 0.6152, 0.6663], ["O", 0.3138, 0.1649, 0.9624], ["O", 0.125, 0.7447, 0.8593], ["Nb", 0.3438, 0.8463, 0.6363], ["Nb", 0.7288, 0.1071, 0.8499], ["O", 0.9761, 0.4949, 0.6144], ["O", 0.4317, 0.3013, 0.8459], ["Nb", 0.2756, 0.5216, 0.8383], ["O", 0.4552, 0.6234, 0.8254], ["N", 0.1609, 0.0663, 0.704], ["Nb", 0.3032, 0.3305, 0.6346], ["N", 0.149, 0.3132, 0.6151], ["O", 0.7032, 0.8285, 0.9636], ["O", 0.287, 0.1654, 0.7913], ["O", 0.9168, 0.1988, 0.8653], ["O", 0.0678, 0.3877, 0.7657], ["Nb", 0.8319, 0.8169, 0.6386], ["O", 0.4294, 0.8741, 0.8212], ["Nb", 0.5223, 0.8215, 0.8892], ["O", 0.6915, 0.8536, 0.7991], ["O", 0.8498, 0.1638, 0.614], ["N", 0.6788, 0.8014, 0.6158], ["Nb", 0.9862, 0.1551, 0.6389]]}, "definitions": "The barrier for holes is the channel's valence edge less the insulator's, and that for electrons is the insulator's conduction edge less the channel's. By our own rule, the glass's valence edge passes over one filled level for every 20 anions, which in oxides usually puts it 0.2 to 0.7 eV under the highest, and with nitrogen can put it further. Its conduction edge passes over up to as many empty levels that are spread over fewer than ten atoms.", "run_times": ["r²SCAN and HSE06 on the channel's crystal (4 atoms): 11 s on 16 vCPUs (Intel Xeon).", "melt, quench and vibrations of the glass with PET-MAD, 6 runs (105 atoms): 2,121 to 2,283 s each on 4 vCPUs (AMD EPYC).", "r²SCAN relaxation of the glass in the DFT code, 6 runs (105 atoms): 254 to 890 s each on 16 vCPUs (AMD EPYC).", "levels of the glass in the DFT code, once with HSE06 and twice with dielectric-dependent PBE0, 6 runs (105 atoms): 265 to 1,353 s each on 16 vCPUs (AMD EPYC, Intel Xeon).", "melt and quench of the insulator on the channel with PET-MAD, 10 runs (281 atoms): 829 to 3,522 s each on 16 vCPUs (AMD EPYC, Intel Xeon).", "r²SCAN relaxation of the stack in the DFT code, 10 runs (371 atoms): 486 to 1,485 s each on 16 vCPUs (AMD EPYC, Intel Xeon)."]}